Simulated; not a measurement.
{"formula": "Zr2Cr4Ni3C3", "space_group": "C2/c", "property": "magnetic ground state among collinear orders", "method": {"name": "r²SCAN", "program": "dft", "known_error": "On metals of V to Ni other than oxides and halides in our tests, it told rightly whether a magnet has a net moment or is an antiferromagnet in 82 of 96, made strong magnets' net moments 14% too large on average, and gave moments to 13 of 22 that have no magnetic order. Its competing phases and elements may have used any of our builds. Put on one zero, their energies agreed within 0.13 meV per atom in nine of ten, but about one magnetic run in fifty ended in another state."}, "notes": ["The moments are spins alone, and a site's is that within a sphere whose radius is about 0.4 of its atom's shortest bond.", "A label such as Cr1 counts that element's sites, in the structure's order.", "r²SCAN puts the magnetic metals Cr, Fe and Co too low in energy beside many of their compounds, so one that has been made can seem unstable, most of all where that element is among its competing phases.", "Plain r²SCAN's moments in the antiferromagnetic metals that we tested were about right where the measured ones are large, but 1 to 2 μB too high where those are about 2 μB or less. Plain r²SCAN also gives moments, small or large, to many metals that have no magnetic order."], "caution": "Some of these results are doubtful; see the notes after them.", "values": {"magnetic_order": "antiferromagnetic", "kind_of_order_is_decided_in_this_method": true, "net_moment_μB_per_formula_unit": 0.0, "site_moments_μB": {"Cr1": [1.47, -1.47], "Cr2": [1.43, -1.43], "Ni1": [0.6, -0.6], "Ni2": [0.58, -0.58]}, "list_of_orders": [{"order": "the ground state's order (spins opposed in none of the Cr1–Ni2 pairs at 2.53 Å, none of the Cr2–Ni2 pairs at 2.55 Å, all of the Cr1–Cr1 pairs at 2.67 Å and none of the Cr1–Cr2 pairs at 4.19 Å)", "energy_meV_per_magnetic_atom": -5.0}, {"order": "parallel spins", "energy_meV_per_magnetic_atom": 0}, {"order": "spins opposed in none of the Cr1–Ni2 pairs at 2.53 Å, none of the Cr2–Ni2 pairs at 2.55 Å, half of the Cr1–Cr1 pairs at 2.67 Å and half of the Cr1–Cr2 pairs at 4.19 Å (0.6 μB on only half of the Ni)", "energy_meV_per_magnetic_atom": 7.9}]}, "structure": {"cell": {"a": 8.859, "b": 5.112, "c": 12.75, "beta": 103.75}, "sites": [["Zr", "8f", 0.04, 0.0817, 0.88], ["Cr", "8f", 0.111, 0.4081, 0.0819], ["Cr", "8f", 0.2263, 0.4208, 0.4185], ["Ni", "4e", 0, 0.4222, 0.25], ["Ni", "8f", 0.248, 0.1638, 0.2509], ["C", "4c", 0.25, 0.25, 0], ["C", "8f", 0.0862, 0.2579, 0.4999]], "relaxed_in": "r²SCAN", "starting_structure": "a calculated one from the Open Quantum Materials Database"}, "ground_state": {"method": "r²SCAN", "program": "dft", "energy_above_hull_meV_per_atom": 65}, "notes_on_the_results": {"notes": ["By their coarse meshes of k-points, the list's energies can be several meV off.", "Spins are parallel out to 2.57 Å, and opposed in all of the Cr2–Cr2 pairs at 2.67 Å and in all of the Cr1–Cr1 pairs at 2.68 Å. The spins form (001) layers 2.1 Å apart, three up and three down.", "This is the lowest state found from 82 collinear starts. The list's distances and energies, per Cr or Ni atom, are from rougher runs with fewer k-points, on the structure relaxed from parallel spins. With the two compared states relaxed and with the full k-points, this state lies 10.0 meV per Cr or Ni atom below parallel spins. The list leaves out further states, from +10.4 up."]}}